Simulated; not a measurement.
{"formula": "AcH2F6", "space_group": "C2/m", "property": "relaxed structure and formation energy", "method": {"name": "r²SCAN", "program": "dft", "known_error": "On oxides and halides in our tests, it missed measured formation enthalpies by 0.07 eV per atom and volumes by 1% on average."}, "notes": ["The values with spin–orbit coupling rest on a further run, with no atom moved and the spins started along c. All the others leave it out.", "The hull is built from a list of measured and predicted phases of these elements, in the same method. Most of those were relaxed by a learned potential and then loosely by DFT, which in a few left the potential's cell as it was.", "The formation energy leaves out zero-point energy, which matters with so much hydrogen.", "A label such as F1 counts that element's sites, in the structure's order.", "The formation energy is relative to fcc Ac, H₂ molecules and F₂ molecules.", "Our list of phases has no other structure of this formula, so none was compared.", "Actinium has no stable isotope, so this crystal is radioactive.", "Where the moments lie on non-metals, the gap in r²SCAN can be far narrower than a hybrid functional's.", "r²SCAN can choose the wrong magnetic order, or give one to a crystal that really has none."], "caution": "Some of these results are doubtful; see the notes after them.", "structure": {"cell": {"a": 11.387, "b": 4.494, "c": 4.905, "beta": 115.19}, "sites": [["Ac", "2a", 0, 0, 0], ["H", "4i", 0.3201, 0, 0.1827], ["F", "4i", 0.0937, 0, 0.5803], ["F", "4i", 0.2463, 0, 0.2508], ["F", "4i", 0.413, 0, 0.0969]], "relaxed_in": "r²SCAN", "before_relaxation": {"source": "a calculated one from the Alexandria database", "space_group": "C2/m", "cell": {"a": 11.579, "b": 4.506, "c": 4.975, "beta": 109.94}, "sites": [["Ac", "2a", 0, 0, 0], ["H", "4i", 0.313, 0, 0.1608], ["F", "4i", 0.0897, 0, 0.5566], ["F", "4i", 0.2318, 0, 0.2104], ["F", "4i", 0.4124, 0, 0.1002]]}}, "values": {"formation_energy_eV_per_atom": -2.712, "energy_above_hull_meV_per_atom": 88, "cohesive_energy_eV_per_atom": 4.21, "band_gap_eV": 2.11, "gap_is_direct": false, "least_direct_gap_eV": 2.17, "density_g_per_cm3": 5.02, "volume_Å3_per_atom": 12.62, "magnetic_order": "ferromagnetic", "kind_of_order_is_decided_in_this_method": false, "net_moment_μB_per_formula_unit": 1.0, "formation_energy_with_spin_orbit_eV_per_atom": -2.709, "band_gap_with_spin_orbit_eV": 2.05, "dimensions_of_bonding": 3, "is_polar": false, "nearest_neighbours_Å": {"H–F": 1.03, "F–F": 1.93, "Ac–F": 2.54}, "neighbours": {"Ac": "10 F (2 at 2.54, 6 at 2.58 and 2 at 2.69 Å)", "H": "2 F at 1.03 and 1.29 Å (180° apart)", "F1": "1 F at 1.93 Å and 2 Ac at 2.58 and 2.69 Å", "F2": "1 H at 1.03 Å and 1 Ac at 2.54 Å", "F3": "1 H at 1.29 Å and 2 Ac at 2.58 Å (Ac–F–Ac 121°)"}, "lowest_mixture_of_other_formulas": [{"formula": "Ac(HF2)3", "space_group": "Pm-3", "share_of_atoms": 0.741, "formation_energy_eV_per_atom": -2.858, "structure_is_from": "our own calculations"}, {"formula": "AcF3", "space_group": "P6_3cm", "share_of_atoms": 0.148, "formation_energy_eV_per_atom": -4.577, "structure_is_by_analogy": true}, {"formula": "F2", "space_group": "C2/c", "share_of_atoms": 0.111, "formation_energy_eV_per_atom": -0.048, "structure_is_from": "the Materials Project"}], "energy_above_that_mixture_meV_per_atom": 88}, "notes_on_the_results": {"notes": ["DFT reaches this structure both by itself and after a learned potential has taken the relaxation's first steps. No distortion of lower symmetry was looked for, except any that an order of spins or orbitals brings, so the crystal may be unstable against one.", "Another state ties with parallel spins, which are shown by convention.", "The lowest orders that were compared lie within 1 meV per magnetic atom of each other, so in this method the crystal would order only below about 10 K, if at all, unless other pairs of spins couple more strongly.", "Through its 10 F, Ac shares edges with 4 Ac.", "The magnetic order is undecided, since the lowest states are too close to rank with confidence.", "The gap depends on the order: in r²SCAN and on the same k-points, another state, with opposed spins and no net moment, has a gap that is 0.14 eV wider.", "The band gap is indirect, from the zone-boundary point k = (0, 0, 0.5) to the zone-boundary point k = (1, 0, 0). Both edges of the gap belong to the minority spin. The least direct gap within one spin lies at the zone-boundary point k = (0, 0, 0.5). Here k is in the reciprocal axes of the conventional cell."]}, "run_times": {"relaxation_and_ground_state": ["The learned potential PET-MAD, first guess at the structure, which DFT may not use (9 atoms): 9 s on 4 vCPUs (AMD EPYC).", "r²SCAN single point, 25 runs: from 5 s (9 atoms, 48 k-points, light settings) to 65 s (9 atoms, 160 k-points, spin-polarised, light settings) on 4 vCPUs (Intel Xeon), summing to 10 min.", "r²SCAN single point, 7 runs (spin-polarised): from 7 s (9 atoms, 384 k-points) to 51 s (36 atoms, 32 k-points, light settings) on 16 vCPUs, summing to 2.7 min.", "r²SCAN relaxation, 4 runs (spin-polarised): from 10 s (9 atoms, 75 k-points, 2 steps) to 4.9 min (9 atoms, 336 k-points, 31 steps) on 16 vCPUs, summing to 8.4 min.", "r²SCAN relaxation, 2 runs (9 atoms, 48 k-points, spin-polarised): 24 s (2 steps) and 77 s (8 steps) on 4 vCPUs (Intel Xeon).", "r²SCAN single point with band energies, 2 runs (9 atoms, 384 k-points, spin-polarised): 22 s (bands at 10 k-points) and 31 s (bands at 139 k-points) on 16 vCPUs (Intel Xeon).", "r²SCAN single point with band energies (9 atoms, 48 k-points, bands at 16 k-points, spin-polarised): 28 s on 4 vCPUs (Intel Xeon).", "r²SCAN+SOC single point with band energies (9 atoms, 48 k-points, bands at 16 k-points): 78 s on 4 vCPUs (Intel Xeon).", "Together these used 4.1 vCPU-hours."]}}